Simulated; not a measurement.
{"formula": "CsHgScI6", "space_group": "C2", "property": "Bader charges", "method": {"name": "r²SCAN+rVV10, with Bader's analysis of the density", "program": "our DFT code", "known_error": "In our tests on over 100 crystals, our DFT code's and VASP's mean charges of an element differed by 0.01 e in the median, and by about 0.3 e at most, in perchlorates, where our DFT code's match a calculation with all the electrons."}, "notes": ["Sites are numbered by element in the order of the structure's list, and are given only where an element's atoms differ by 0.05 e or more.", "A Bader charge is not an oxidation state: in a salt it's usually smaller, and in an alloy it also counts how the atoms share the space.", "Our own script averages the atoms' charges, and gives any maximum of the density on a bond between two like atoms of a non-metal or metalloid to those atoms.", "The values leave out spin–orbit coupling.", "The remaining notes are on the crystal's structure and ground state.", "The gap of a halide in r²SCAN+rVV10 is typically 25 to 35% too narrow, by our tests.", "With spin–orbit coupling a gap in r²SCAN+rVV10 is usually too narrow, so it needn't be nearer the real one than the gap without."], "structure": {"cell": {"a": 7.446, "b": 14.259, "c": 7.873, "beta": 97.47}, "sites": [["Cs", "2a", 0, 0, 0], ["Hg", "2b", 0, 0.6371, 0.5], ["Sc", "2b", 0, 0.3308, 0.5], ["I", "4c", 0.1598, 0.4767, 0.3159], ["I", "4c", 0.1938, 0.1941, 0.2963], ["I", "4c", 0.2228, 0.793, 0.2298]], "relaxed_in": "r²SCAN+rVV10", "starting_structure": "a calculated one from the Alexandria database"}, "values": {"mean_charges_e": {"Cs": 0.84, "Hg": 0.49, "Sc": 1.81, "I": -0.52}, "charges_of_unlike_sites_e": {"I1": -0.56, "I2": -0.38, "I3": -0.63}, "mean_basin_volumes_Å3": {"Cs": 41.5, "Hg": 25.4, "Sc": 11.6, "I": 52.5}}, "ground_state": {"method": "r²SCAN+rVV10", "program": "our DFT code", "energy_above_hull_meV_per_atom": 78, "magnetic_order": "none"}, "notes_on_the_results": {"notes": ["The basins leave out 5% of the cell, where the density is under 0.001 electrons per bohr³."]}, "run_times": {"this_property": ["Our DFT code, r²SCAN+rVV10 single point with Bader charges (9 atoms, 96 k-points): 81 s on 4 vCPUs (Intel Xeon)."]}}